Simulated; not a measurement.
{"formula": "La2Ir9Al16", "space_group": "Immm", "property": "relaxed structure and formation energy", "method": {"name": "r²SCAN", "program": "our DFT code", "known_error": "On alloys and other crystals with few anions or none in our tests, it missed measured formation enthalpies by 0.05 eV per atom and volumes by 1.5% on average. Its competing phases and elements may have used any of our builds. Put on one zero, their energies agreed within 0.13 meV per atom in nine of ten, but about one magnetic run in fifty ended in another state."}, "notes": ["A learned potential took the relaxation's first steps, and DFT finished it. No distortion of lower symmetry was looked for, except any that an order of spins or orbitals brings, so the crystal may be unstable against one.", "The values with spin–orbit coupling rest on a further run, with no atom moved. All the others leave it out. In our tests on six compounds, our DFT code and VASP differed by 0.01 eV per atom on average in the coupling's effect on the formation energy.", "The hull is built from a list of measured and predicted phases of these elements, in the same method. Most of those were relaxed by a learned potential and then loosely by DFT, which in a few left the potential's cell as it was.", "In our tests the cohesive energies of 22 transition metals missed by 0.4 eV per atom on average, and a compound carries its elements' errors in proportion.", "The states at the Fermi level are averaged over about 0.1 eV.", "A label such as Ir1 counts that element's sites, in the structure's order.", "The formation energy is relative to double hcp La, fcc Ir and fcc Al.", "Our list of phases has no other structure of this formula, so none was compared."], "structure": {"cell": {"a": 4.127, "b": 11.29, "c": 18.817}, "sites": [["La", "4i", 0, 0, 0.2341], ["Ir", "2a", 0, 0, 0], ["Ir", "4h", 0, 0.2899, 0.5], ["Ir", "4j", 0.5, 0, 0.3827], ["Ir", "8l", 0, 0.3166, 0.339], ["Al", "4g", 0, 0.3802, 0], ["Al", "4j", 0.5, 0, 0.0823], ["Al", "8l", 0, 0.1248, 0.4003], ["Al", "8l", 0, 0.1734, 0.0836], ["Al", "8l", 0, 0.3053, 0.2044]], "relaxed_in": "r²SCAN", "before_relaxation": {"source": "a guess, made by putting other elements into another crystal's structure, and relaxing or resizing it with learned potentials", "space_group": "Immm", "cell": {"a": 4.156, "b": 11.311, "c": 18.715}, "sites": [["La", "4i", 0, 0, 0.2313], ["Ir", "2a", 0, 0, 0], ["Ir", "4h", 0, 0.2888, 0.5], ["Ir", "4j", 0.5, 0, 0.3823], ["Ir", "8l", 0, 0.3154, 0.339], ["Al", "4g", 0, 0.3808, 0], ["Al", "4j", 0.5, 0, 0.0816], ["Al", "8l", 0, 0.1234, 0.4006], ["Al", "8l", 0, 0.1743, 0.0826], ["Al", "8l", 0, 0.3064, 0.2042]]}}, "values": {"formation_energy_eV_per_atom": -0.94, "energy_above_hull_meV_per_atom": 2, "cohesive_energy_eV_per_atom": 5.73, "band_gap_eV": 0.0, "states_at_fermi_level_per_eV_per_atom": 0.3, "unenhanced_sommerfeld_coefficient_mJ_per_K2_per_mol_of_atoms": 0.71, "density_g_per_cm3": 9.24, "volume_Å3_per_atom": 16.23, "magnetic_order": "none", "formation_energy_with_spin_orbit_eV_per_atom": -0.928, "band_gap_with_spin_orbit_eV": 0.0, "states_at_fermi_level_with_spin_orbit_per_eV_per_atom": 0.3, "dimensions_of_bonding": 3, "is_polar": false, "nearest_neighbours_Å": {"Ir–Al": 2.45, "La–Al": 3.23}, "neighbours": {"La": "12 Al at 3.23 to 3.52 Å and 6 Ir (4 at 3.23 and 2 at 3.47 Å)", "Ir1": "8 Al (4 at 2.51 and 4 at 2.58 Å) [cube]", "Ir2": "10 Al at 2.63 to 2.83 Å and 2 Ir at 3.05 Å", "Ir3": "8 Al (4 at 2.52, 2 at 2.59 and 2 at 2.74 Å) and 2 La at 3.47 Å", "Ir4": "7 Al at 2.45 to 2.61 Å, 1 Ir at 3.05 Å and 2 La at 3.23 Å", "Al1": "4 Ir (2 at 2.59 and 2 at 2.82 Å) and 7 Al (1 at 2.70, 4 at 2.79 and 2 at 2.82 Å)", "Al2": "6 Ir (2 at 2.55, 2 at 2.58 and 2 at 2.83 Å), 5 Al (4 at 2.84 and 1 at 3.10 Å) and 2 La at 3.52 Å", "Al3": "4 Ir (1 at 2.45, 2 at 2.52 and 1 at 2.64 Å), 7 Al at 2.79 to 3.09 Å and 1 La at 3.43 Å", "Al4": "5 Ir (1 at 2.51, 2 at 2.53 and 2 at 2.63 Å), 7 Al at 2.72 to 3.15 Å and 1 La at 3.44 Å", "Al5": "4 Ir (1 at 2.53, 2 at 2.61 and 1 at 2.74 Å), 5 Al (1 at 2.72 and 4 at 2.96 Å) and 3 La (2 at 3.23 and 1 at 3.49 Å)"}, "lowest_mixture_of_other_formulas": [{"formula": "La2Ir3Al9", "space_group": "Cmcm", "share_of_atoms": 0.518, "formation_energy_eV_per_atom": -0.887, "structure_is_from": "the Materials Project"}, {"formula": "IrAl", "space_group": "Pm-3m", "share_of_atoms": 0.37, "formation_energy_eV_per_atom": -1.037, "structure_is_from": "the Materials Project"}, {"formula": "IrAl2", "space_group": "Cmcm", "share_of_atoms": 0.111, "formation_energy_eV_per_atom": -0.881, "structure_is_by_analogy": true}], "energy_above_that_mixture_meV_per_atom": 2}, "notes_on_the_results": {"notes": ["The relaxed crystal is itself among the listed phases, one built by analogy with a form of Ce₂Pt₉Al₁₆.", "No lower state came from starting with parallel spins."]}, "run_times": {"relaxation_and_ground_state": ["The learned potential PET-MAD, first guess at the structure, which DFT may not use (27 atoms): 10 s on 4 vCPUs (AMD EPYC).", "Our DFT code, r²SCAN single point (27 atoms, 24 k-points, spin-polarised): 34 s on 4 vCPUs (Intel Xeon).", "Our DFT code, r²SCAN single point, 4 runs (27 atoms): from 6 s (80 k-points, light settings) to 14 s (80 k-points, spin-polarised, light settings) on 16 vCPUs (AMD EPYC), summing to 43 s.", "Our DFT code, r²SCAN relaxation (27 atoms, 96 k-points, 6 steps): 20 s on 16 vCPUs (AMD EPYC).", "Our DFT code, r²SCAN single point with band energies (27 atoms, 144 k-points, bands at 117 k-points): 55 s on 16 vCPUs (Intel Xeon).", "Our DFT code, r²SCAN single point with density of states (27 atoms, 48 k-points, 384-point k-mesh for the density of states): 17 s on 16 vCPUs (AMD EPYC).", "Our DFT code, r²SCAN+SOC single point with density of states (27 atoms, 48 k-points, 384-point k-mesh for the density of states): 64 s on 16 vCPUs (Intel Xeon).", "Together these used 56 vCPU-minutes."]}}